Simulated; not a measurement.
{"formula": "NiPS4", "space_group": "P-1", "property": "infrared spectrum", "method": {"name": "r²SCAN+rVV10, from the harmonic vibrations at Γ and the Born charges, with those charges from Berry phases, and with the electronic permittivity in PBEsol+U (U = 6.2 eV on Ni)", "program": "dft", "known_error": "In our tests of r²SCAN on 200 measured infrared and Raman lines of 41 crystals, half of the frequencies were within 1.6% and nine in ten within 7%, soft ones worst, but no intensity was compared with a measurement; none of those tests was on a magnet."}, "notes": ["By symmetry, the optical modes are 15Ag, seen in Raman spectra alone; and 18Au, seen in infrared spectra alone.", "Only a few kinds of bond are examined in naming a mode's motion, so it may also stretch others.", "The lines are at their harmonic, transverse frequencies. Stability away from Γ wasn't calculated. Intensities are areas, averaged over directions and for a mole of the formula as it's written. A relative one has the largest as 100, and is null where symmetry forbids the line. Only the main shares of the kinetic energy are given.", "The remaining notes are on the crystal's structure and ground state.", "r²SCAN's large moments can open a gap in a chalcogenide or pnictide of Fe, Co or Ni that is really a metal, as FeSe is, though a real gap may also be over twice as wide.", "r²SCAN+rVV10 can choose the wrong magnetic order, or give one to a crystal that really has none."], "caution": "Some of these results are doubtful; see the notes after them.", "structure": {"cell": {"a": 5.704, "b": 6.808, "c": 7.842, "alpha": 77.55, "beta": 84.3, "gamma": 77.12}, "sites": [["Ni", "1a", 0, 0, 0], ["Ni", "1h", 0.5, 0.5, 0.5], ["P", "2i", 0.2427, 0.7603, 0.7414], ["S", "2i", 0.0698, 0.2481, 0.1064], ["S", "2i", 0.2142, 0.782, 0.482], ["S", "2i", 0.3251, 1.0005, 0.8202], ["S", "2i", 0.4974, 0.4905, 0.7782]], "relaxed_in": "r²SCAN+rVV10", "starting_structure": "a calculated one from the Alexandria database"}, "values": {"infrared_active_lines": 18, "strongest_line_cm-1": 601, "its_intensity_km_per_mol": 975, "total_intensity_km_per_mol": 3225, "highest_polar_longitudinal_frequency_cm-1": 640, "lines": [{"frequency_cm-1": 40, "symmetry": "Ag", "relative_intensity": null, "raman_active": true, "kinetic_energy": "S 86%"}, {"frequency_cm-1": 57, "symmetry": "Ag", "relative_intensity": null, "raman_active": true, "kinetic_energy": "S 94%"}, {"frequency_cm-1": 61, "symmetry": "Au", "relative_intensity": 0, "raman_active": false, "kinetic_energy": "S 88%"}, {"frequency_cm-1": 74, "symmetry": "Ag", "relative_intensity": null, "raman_active": true, "kinetic_energy": "S 82%, P 18%"}, {"frequency_cm-1": 82, "symmetry": "Au", "relative_intensity": 0, "raman_active": false, "kinetic_energy": "S 55%, Ni 45%"}, {"frequency_cm-1": 89, "symmetry": "Au", "relative_intensity": 0, "raman_active": false, "kinetic_energy": "S 52%, Ni 47%"}, {"frequency_cm-1": 133, "symmetry": "Ag", "relative_intensity": null, "raman_active": true, "kinetic_energy": "S 99%"}, {"frequency_cm-1": 135, "symmetry": "Au", "relative_intensity": 0, "raman_active": false, "kinetic_energy": "S 94%"}, {"frequency_cm-1": 143, "symmetry": "Au", "relative_intensity": 0, "raman_active": false, "kinetic_energy": "Ni 57%, S 39%"}, {"frequency_cm-1": 146, "symmetry": "Au", "relative_intensity": 0, "raman_active": false, "kinetic_energy": "Ni 58%, S 37%"}, {"frequency_cm-1": 172, "symmetry": "Au", "relative_intensity": 0, "raman_active": false, "kinetic_energy": "S 60%, Ni 40%"}, {"frequency_cm-1": 187, "symmetry": "Ag", "relative_intensity": null, "raman_active": true, "kinetic_energy": "S 79%, P 21%"}, {"frequency_cm-1": 190, "symmetry": "Ag", "relative_intensity": null, "raman_active": true, "kinetic_energy": "S 77%, P 23%"}, {"frequency_cm-1": 218, "symmetry": "Ag", "relative_intensity": null, "raman_active": true, "kinetic_energy": "S 67%, P 33%"}, {"frequency_cm-1": 228, "symmetry": "Au", "relative_intensity": 9, "raman_active": false, "kinetic_energy": "S 67%, P 25%"}, {"frequency_cm-1": 233, "symmetry": "Au", "relative_intensity": 3, "raman_active": false, "kinetic_energy": "S 66%, P 25%"}, {"frequency_cm-1": 256, "symmetry": "Au", "relative_intensity": 88, "raman_active": false, "kinetic_energy": "S 69%, P 29%"}, {"frequency_cm-1": 283, "symmetry": "Ag", "relative_intensity": null, "raman_active": true, "kinetic_energy": "S 100%", "motion": "stretches Ni–S"}, {"frequency_cm-1": 288, "symmetry": "Ag", "relative_intensity": null, "raman_active": true, "kinetic_energy": "S 99%", "motion": "stretches Ni–S"}, {"frequency_cm-1": 332, "symmetry": "Ag", "relative_intensity": null, "raman_active": true, "kinetic_energy": "S 98%", "motion": "stretches Ni–S"}, {"frequency_cm-1": 335, "symmetry": "Ag", "relative_intensity": null, "raman_active": true, "kinetic_energy": "S 96%", "motion": "stretches Ni–S"}, {"frequency_cm-1": 355, "symmetry": "Au", "relative_intensity": 89, "raman_active": false, "kinetic_energy": "Ni 68%, S 32%", "motion": "stretches Ni–S"}, {"frequency_cm-1": 373, "symmetry": "Au", "relative_intensity": 0, "raman_active": false, "kinetic_energy": "Ni 58%, S 41%", "motion": "stretches Ni–S"}, {"frequency_cm-1": 380, "symmetry": "Au", "relative_intensity": 12, "raman_active": false, "kinetic_energy": "Ni 49%, S 48%", "motion": "stretches Ni–S"}, {"frequency_cm-1": 389, "symmetry": "Au", "relative_intensity": 0, "raman_active": false, "kinetic_energy": "S 50%, Ni 47%", "motion": "stretches Ni–S"}, {"frequency_cm-1": 428, "symmetry": "Au", "relative_intensity": 0, "raman_active": false, "kinetic_energy": "S 98%"}, {"frequency_cm-1": 434, "symmetry": "Ag", "relative_intensity": null, "raman_active": true, "kinetic_energy": "S 99%"}, {"frequency_cm-1": 537, "symmetry": "Ag", "relative_intensity": null, "raman_active": true, "kinetic_energy": "P 58%, S 42%", "motion": "stretches P–S"}, {"frequency_cm-1": 543, "symmetry": "Ag", "relative_intensity": null, "raman_active": true, "kinetic_energy": "P 58%, S 42%", "motion": "stretches P–S"}, {"frequency_cm-1": 552, "symmetry": "Au", "relative_intensity": 22, "raman_active": false, "kinetic_energy": "P 52%, S 43%", "motion": "stretches P–S"}, {"frequency_cm-1": 559, "symmetry": "Au", "relative_intensity": 6, "raman_active": false, "kinetic_energy": "P 52%, S 44%", "motion": "stretches P–S"}, {"frequency_cm-1": 601, "symmetry": "Au", "relative_intensity": 100, "raman_active": false, "kinetic_energy": "P 58%, S 41%", "motion": "stretches P–S"}, {"frequency_cm-1": 611, "symmetry": "Ag", "relative_intensity": null, "raman_active": true, "kinetic_energy": "P 60%, S 40%", "motion": "stretches P–S"}]}, "ground_state": {"method": "r²SCAN+rVV10", "program": "dft", "energy_above_hull_meV_per_atom": 115, "magnetic_order": "antiferromagnetic"}, "notes_on_the_results": {"notes": ["HSE06 gave no electronic permittivity. The response to a field didn't converge with the k-points of our usual mesh, and no finer one was run. So PBEsol stood in for HSE06, with a U of 6.2 eV on Ni. In our tests PBEsol+U's value was 8 to 34% above HSE06's in seven magnets, and 81% in one with a narrow gap, so it doesn't compare well with another crystal's in HSE06.", "The second strongest line, at 355 cm⁻¹, is 89% as strong as the strongest, so a small error could make them change places.", "The Born charges, as means over directions and each element's atoms, are 1.31 for Ni, 3.11 for P and −1.10 for S. A line's dipole needn't follow from the mean Born charges, since their principal values run from −0.44 to 4.08 for Ni, from 0.82 to 7.58 for P and from −3.48 to 0.04 for S."]}, "run_times": {"this_property": ["r²SCAN+rVV10 finite-difference Γ-point phonons with their ground state (24 atoms, 75 k-points, spin-polarised): 16 min on 16 vCPUs (AMD EPYC).", "r²SCAN+rVV10 single point with Berry-phase polarisation, 37 runs (24 atoms, 100 k-points, spin-polarised): 29 s to 2.4 min each on 16 vCPUs, summing to 54 min.", "HSE06 single point (24 atoms, 18 k-points, spin-polarised): 50 s on 16 vCPUs (AMD EPYC).", "HSE06 DFPT permittivity and Born charges with their ground state (24 atoms, 18 k-points, spin-polarised): 2.0 h on 32 vCPUs (Intel Xeon).", "PBEsol+U single point, 5 runs (24 atoms, spin-polarised): from 9 s to 17 s (both of those: 18 k-points) on 16 vCPUs (AMD EPYC), summing to 61 s.", "PBEsol+U single point, 4 runs (24 atoms, 12 k-points, spin-polarised, light settings): 9 to 69 s each on 4 vCPUs (Intel Xeon), summing to 1.9 min.", "PBEsol+U search for the lowest filling of the orbitals, 2 runs (24 atoms, 6 k-points, spin-polarised, light settings): 26 s to 4.2 min each on 4 vCPUs.", "PBEsol+U single point with band energies, 2 runs (24 atoms, 75 k-points, spin-polarised): 20 s (bands at 31 k-points) and 27 s (bands at 146 k-points) on 16 vCPUs (AMD EPYC).", "PBEsol+U DFPT permittivity and Born charges with their ground state (24 atoms, 75 k-points, further k-points of its own for the field's response, spin-polarised): 7.3 min on 16 vCPUs (AMD EPYC).", "Together these used 85 vCPU-hours."]}}